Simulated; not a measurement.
{"formula": "Ag2In2Te3S", "space_group": "C2", "property": "point defect", "of": {"defect": "Tb on Ag's site"}, "method": {"name": "HSE06 supercell at one k-point, with the atoms held where r²SCAN+rVV10 left them after a search in PBEsol, and corrected for its size, with the 4f electrons of Tb held in the core, as many as Tb³⁺ has", "program": "VASP 6.6.1, with our DFT code for the band gap and the permittivities, and pydefect 0.10.1 for the correction", "known_error": "This sort of defect wasn't checked systematically, but donors' levels deeper than 0.1 eV were 0.3 eV from measured ones on average, and anion vacancies' 0.5 eV; any level at which the 4f shell of Tb gains or loses an electron is missing, and so is any charge that needs one."}, "notes": ["Charges from +2 to 0 were calculated, in a supercell of 48 atoms whose images lie 11.8 Å apart. There, at one mean-value k-point, away from Γ, VASP relaxed eight defect structures with PBEsol, and then, with r²SCAN+rVV10, the best at each charge that the defect held. A relaxation stops, often at its first step in the second functional, once it is predicted to gain under 4 meV more in the first or 8 meV in the second, and that gain is counted. One that runs out of steps may have up to 50 meV left. The size correction (after Kumagai and Oba) uses a static permittivity of 11.6 to 12.4 by axis.", "Only the nearest neighbours are listed, so longer bonds may be left out.", "A shallow level's depth isn't the hybrid's own, since the model takes its mass and permittivity from the study in r²SCAN.", "The remaining notes are on the crystal's structure and ground state.", "r²SCAN+rVV10 puts Cu's and Ag's filled d levels too high, so such a compound's gap is typically 0.6 to 1.1 eV too narrow, and can close.", "With spin–orbit coupling a gap in r²SCAN+rVV10 is usually too narrow, so it needn't be nearer the real one than the gap without."], "caution": "Some of these results are doubtful; see the notes after them.", "structure": {"cell": {"a": 13.753, "b": 6.366, "c": 6.272, "beta": 116.12}, "sites": [["Ag", "4c", 0.1113, 0, 0.8247], ["In", "4c", 0.1216, 0.4691, 0.3816], ["Te", "2a", 0, 0.735, 0], ["Te", "4c", 0.248, 0.2225, 0.2353], ["S", "2b", 0, 0.2532, 0.5]], "relaxed_in": "r²SCAN+rVV10", "starting_structure": "a calculated one, made by putting other elements into a structure from the Materials Project or the Crystallography Open Database and relaxing it with the learned potential PET-OMat"}, "values": {"host_band_gap_eV": 1.06, "stable_charges": [2, 1, 0], "further_charges_may_be_stable": true, "transition_levels": [{"charges": "+2/+1", "above_valence_band_eV": 1.02, "below_conduction_band_eV": 0.04, "kind": "shallow donor"}, {"charges": "+1/0", "above_valence_band_eV": 1.05, "below_conduction_band_eV": 0.01, "kind": "shallow donor"}]}, "ground_state": {"method": "r²SCAN+rVV10", "program": "our DFT code", "energy_above_hull_meV_per_atom": 22, "magnetic_order": "none"}, "notes_on_the_results": {"notes": ["VASP then ran HSE06 on two of the defect's structures and on the perfect cell, with the atoms held. Those are the states that were stable in r²SCAN or might become so, and the hybrid hasn't tested any other charge. The valence-band top is the perfect cell's highest level, moved by r²SCAN's step from its k-point to the true top, and the gap of 1.1 eV is HSE06's by our DFT code. These values leave out spin–orbit coupling, which narrows the ground state's gap by 0.11 eV.", "As the Fermi level rises through the gap, the defect's charge goes from +2 to +1, then 0. (+2/+1) is shallow: no deeper state of its electron was found, and a hydrogen-like model with a calculated band mass of 0.1 free-electron masses binds it by roughly 0.04 eV. (+1/0) is shallow: no deeper state of its electron was found, and a hydrogen-like model with a calculated band mass of 0.1 free-electron masses binds it by roughly 0.01 eV. No negative state was found to be stable in the gap.", "Counting from the valence-band top, the study from r²SCAN+rVV10's energies, in the same gap, has (+2/+1) shallow, about 0.04 eV from the conduction-band bottom by a hydrogen-like model; (+1/0) shallow, about 0.01 eV from the conduction-band bottom by a hydrogen-like model.", "At a charge of +2, it has 1 S at 2.61 Å and 3 Te at 2.92 to 2.96 Å, where Ag had 1 S at 2.52 Å and 3 Te at 2.77 to 2.81 Å, and lies 0.3 Å off the site.", "In HSE06 some of the charge is in a band at a charge of +1, so that state is left out.", "The 4f electrons of Tb are held in the core, so any band edge, level or trapping that they would bring is left out. No run was made at a negative charge, since the search stops where PBEsol shows no level of the defect's own for more electrons, so such a state isn't ruled out.", "These further numbers aren't settled. A state at a charge of +1 isn't counted, since some of the charge is in a band. If it is counted, then by HSE06's own states, at +2 and +1, (+2/+1) lies 0.29 eV inside the conduction band. The energy of so spread an electron depends on the cell. At its one k-point, the perfect crystal's lowest empty level lies 0.75 eV above the conduction-band bottom, and the electron gains up to 0.09 eV by exchange with itself."]}, "run_times": {"this_property": ["Our DFT code, r²SCAN single point, 2 runs (8 atoms): 9 s (36 k-points) and 50 s (147 k-points) on 4 vCPUs.", "Our DFT code, r²SCAN single point with band energies, 3 runs (8 atoms): from 18 s (96 k-points, bands at 5 k-points) to 88 s (96 k-points, bands at 141 k-points) on 4 vCPUs, summing to 2.1 min.", "Our DFT code, HSE06 single point with band energies (8 atoms, 60 k-points, bands at 1 k-point): 2.1 min on 16 vCPUs (AMD EPYC).", "Our DFT code, HSE06 single point (8 atoms, 60 k-points): 2.0 min on 16 vCPUs (AMD EPYC).", "Our DFT code, r²SCAN DFPT Γ-point phonons, permittivity and Born charges with their ground state (8 atoms, 147 k-points, further k-points of its own for the field's response): 9.1 min on 4 vCPUs (Intel Xeon 6975P-C).", "pydefect, finite-size charge corrections, 7 runs: 2 to 3 s each on 4 vCPUs (AMD EPYC), summing to 15 s.", "Its runs, timed or not, include those on the perfect crystal, and the semilocal search for the defect's structures."]}}